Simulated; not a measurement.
{"formula": "IrSbAs", "space_group": "P2_1/c", "property": "orbital make-up of the electronic states", "method": {"name": "r²SCAN, with Löwdin's projections of the states", "program": "our DFT code", "known_error": "In our tests on 61 crystals, our DFT code and VASP agreed within 0.05 eV on a centre and 1 point on a share nine times in ten, but another choice of orbitals often changes a share by 10 to 60% of itself, and typically moves a centre by 0.1 eV, or by 0.3 for an early metal's d and 0.7 for a metal's p."}, "notes": ["Our DFT code projects the states on free atoms' orbitals, made orthogonal by Löwdin's method, and our own script averages over energy, so counts and shares are approximate.", "A shell's centre is the mean energy of the middle 80% of its filled states, over all its element's atoms, and its marks are the means around their 10% and 90% points. Its count includes its share of the bonds, so a formally empty shell has one too.", "Energies are from the valence-band top, and states are counted down to −12 eV, or −17 for Sb 5s, Sb 5p, As 4s and As 4p. A shell may have gaps between its marks, so its centre is a mean and needn't be a level. Weight in a distant band can pull a mark far out, and the centre too.", "The shares of the highest filled and the lowest empty state are means over any states that are degenerate with them. Those within 0.3 eV can differ, since a flatter band nearby can outweigh that state.", "The rest of the states lies in shells that aren't named, such as most elements' outer s, or in no orbital, as between the atoms. Most metals' empty p shells aren't projected on, so their neighbours' counts and shares take in part of that weight.", "These states are calculated without spin–orbit coupling, which would split Ir 5d and Sb 5p.", "The remaining notes are on the crystal's structure and ground state.", "The crystal lies 108 meV per atom above another structure of this formula, one from Alexandria in space group P2_1/c too but with its atoms arranged differently."], "caution": "The crystal's structure or ground state is in some doubt; see the notes after the results.", "structure": {"cell": {"a": 6.354, "b": 6.354, "c": 6.503, "beta": 113.93}, "sites": [["Ir", "4e", 0.2419, 0.0086, 0.2144], ["Sb", "4e", 0.1644, 0.6302, 0.3161], ["As", "4e", 0.3501, 0.1319, 0.6175]], "relaxed_in": "r²SCAN", "starting_structure": "a calculated one from the Materials Project"}, "values": {"filled_shells": {"Ir 5d": {"electrons_per_atom": 8.0, "centre_eV": -3.28, "lower_mark_eV": -5.8, "upper_mark_eV": -1.5}, "Sb 5s": {"electrons_per_atom": 1.6, "centre_eV": -9.8, "lower_mark_eV": -12.4, "upper_mark_eV": -4.5}, "Sb 5p": {"electrons_per_atom": 3.1, "centre_eV": -3.87, "lower_mark_eV": -7.9, "upper_mark_eV": -1.1}, "As 4s": {"electrons_per_atom": 1.7, "centre_eV": -11.37, "lower_mark_eV": -13.0, "upper_mark_eV": -6.3}, "As 4p": {"electrons_per_atom": 3.5, "centre_eV": -3.77, "lower_mark_eV": -7.1, "upper_mark_eV": -1.1}}, "shares_within_0.3_eV_of_the_valence_band_top_percent": {"Ir 5d": 32, "Sb 5p": 29, "As 4p": 28, "Sb 5s": 2, "the rest": 8}, "shares_within_0.3_eV_of_the_conduction_band_bottom_percent": {"Ir 5d": 44, "Sb 5p": 31, "As 4p": 13, "As 4s": 5, "Sb 5s": 1, "the rest": 6}, "shares_of_the_highest_filled_state_percent": {"Sb 5p": 34, "Ir 5d": 30, "As 4p": 26, "Sb 5s": 3, "the rest": 8}, "shares_of_the_lowest_empty_state_percent": {"Ir 5d": 42, "Sb 5p": 36, "As 4p": 13, "As 4s": 1, "the rest": 8}}, "ground_state": {"method": "r²SCAN", "program": "our DFT code", "energy_above_hull_meV_per_atom": 108, "magnetic_order": "none"}, "notes_on_the_results": {"notes": ["The remaining notes are on the crystal's structure and ground state.", "In r²SCAN, a gap as narrow as this crystal's is often half the real one, or less."]}, "run_times": {"this_property": ["Our DFT code, r²SCAN single point with density of states (12 atoms, 5×5×5 k-mesh, 900-point k-mesh for the density of states): 26 s on 16 vCPUs (AMD EPYC)."]}}